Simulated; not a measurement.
{"formula": "LaScIn", "space_group": "P4/nmm", "property": "electric field gradients and quadrupole couplings", "method": {"name": "r²SCAN", "program": "dft", "known_error": "In our tests on 74 crystals, none a known magnet or with a U, 83 quadrupole couplings lay typically 10% from the measured ones, but small ones can be far off, and in four salts with nearly degenerate d orbitals Fe's Mössbauer splittings were mostly 1.6 to 3 times too large."}, "notes": ["The gradients are for atoms at rest. Vzz is the tensor's principal value of largest size. A coupling is the size of eQVzz/h, for the isotope's tabulated quadrupole moment Q (Stone, IAEA, INDC(NDS)-0833, 2021).", "Spin–orbit coupling is left out, which can move the gradients at and beside In. In our tests it moved some heavy elements' by next to nothing, and Bi's in Bi₂Se₃ by over half.", "The gradients are those of the magnetic state, whose order, uneven filling of the orbitals or slight distortion can give a site a gradient or an asymmetry that the structure's symmetry forbids. Where it makes a site's atoms differ, the largest is given. An NQR line leaves out the hyperfine field of that order, which would split it.", "The remaining notes are on the crystal's structure and ground state.", "r²SCAN can give a metal moments that are too large, or that the real one lacks, and can choose the wrong order."], "caution": "Some of these results are doubtful; see the notes after them.", "structure": {"origin_choice": 2, "cell": {"a": 4.77, "c": 7.949}, "sites": [["La", "2c", 0.25, 0.25, 0.3452], ["Sc", "2a", 0.75, 0.25, 0], ["In", "2c", 0.25, 0.25, 0.7678]], "relaxed_in": "r²SCAN", "starting_structure": "a calculated one from the Alexandria database"}, "values": {"sites": {"La": {"Vzz_1e21_V_per_m2": 7.99, "asymmetry": 0.0, "isotope": "139La", "quadrupole_coupling_size_MHz": 39.8, "highest_NQR_line_MHz": 8.53}, "Sc": {"Vzz_1e21_V_per_m2": 1.09, "asymmetry": 0.0, "isotope": "45Sc", "quadrupole_coupling_size_MHz": 5.78, "highest_NQR_line_MHz": 1.24}, "In": {"Vzz_1e21_V_per_m2": 7.13, "asymmetry": 0.0, "Vzz_axis": "along c (towards a neighbouring La)", "isotope": "115In", "quadrupole_coupling_size_MHz": 133, "highest_NQR_line_MHz": 22.2}}}, "ground_state": {"method": "r²SCAN", "program": "dft", "energy_above_hull_meV_per_atom": 6, "magnetic_order": "ferromagnetic"}, "notes_on_the_results": {"notes": ["By Löwdin's projections, In's p orbital along the axis of Vzz holds 0.92 electrons, and the two across it 0.97 each on average. These counts move charge from anions to cations, so they compare only between sites with like neighbours, and to about 0.03 electron. In our tests an imbalance of under 0.2 electron followed the gradient poorly.", "At La and Sc, a coarser mesh of k-points may change the gradient by up to a quarter, or by 0.04 × 10²¹ V/m² where it is small."]}, "run_times": {"this_property": ["r²SCAN single point with electric field gradients, 2 runs (6 atoms, spin-polarised): 24 s (1,000 k-points) and 43 s (2,268 k-points) on 16 vCPUs (AMD EPYC).", "r²SCAN single point (6 atoms, 512 k-points, spin-polarised): 65 s on 4 vCPUs (AMD EPYC).", "Together these used 22 vCPU-minutes."]}}